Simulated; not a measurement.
{"formula": "MnAlCl6", "space_group": "C2", "property": "relaxed structure and formation energy", "method": {"name": "r²SCAN+U+rVV10 (U = 1.7 eV on Mn)", "program": "dft", "known_error": "On oxides and halides with a U in our tests, it missed measured formation enthalpies by 0.03 eV per atom and volumes by 2% on average. Its competing phases and elements may have used any of our builds. Put on one zero, their energies agreed within 0.13 meV per atom in nine of ten, but about one magnetic run in fifty ended in another state."}, "notes": ["The hull is built from a list of measured and predicted phases of these elements, in the same method. Most of those were relaxed by a learned potential and then loosely by DFT, which in a few left the potential's cell as it was.", "The energies of the metals with a U, and of O₂, F₂ and Cl₂, each have a shift that is fitted to measured formation enthalpies.", "A label such as Cl1 counts that element's sites, in the structure's order.", "Through its 6 Cl, Mn shares edges with 3 Al. Through its 6 Cl, Al shares edges with 3 Mn.", "The formation energy is relative to Mn's fitted energy, fcc Al and Cl₂'s fitted energy.", "Our list of phases has no other structure of this formula, so none was compared.", "In our tests on five chlorides and bromides, the gap in r²SCAN with a U was up to 1.5 eV too narrow.", "r²SCAN+U+rVV10 can choose the wrong magnetic order, or give one to a crystal that really has none."], "caution": "Some of these results are doubtful; see the notes after them.", "values": {"formation_energy_eV_per_atom": -1.502, "energy_above_hull_meV_per_atom": 11, "band_gap_eV": 0.39, "gap_is_direct": false, "least_direct_gap_eV": 0.51, "density_g_per_cm3": 2.69, "volume_Å3_per_atom": 22.72, "magnetic_order": "ferromagnetic", "kind_of_order_is_decided_in_this_method": true, "net_moment_μB_per_formula_unit": 4.0, "dimensions_of_bonding": 2, "is_polar": true, "nearest_neighbours_Å": {"Al–Cl": 2.29, "Mn–Cl": 2.29}, "neighbours": {"Mn": "6 Cl (2 at 2.29, 2 at 2.43 and 2 at 2.47 Å) [MnCl₆ octahedron, angles 83 to 95°]", "Al": "6 Cl (4 at 2.29 and 2 at 2.41 Å) [AlCl₆ octahedron, angles 85 to 96°]", "Cl1": "1 Al at 2.29 Å and 1 Mn at 2.47 Å (Al–Cl–Mn 93°)", "Cl2": "1 Al at 2.29 Å and 1 Mn at 2.43 Å (Al–Cl–Mn 95°)", "Cl3": "1 Mn at 2.29 Å and 1 Al at 2.41 Å (Mn–Cl–Al 96°)"}, "shortest_distances_of_other_pairs_Å": {"Mn–Al": 3.46}, "lowest_mixture_of_other_formulas": [{"formula": "AlCl3", "space_group": "C2/m", "share_of_atoms": 0.5, "formation_energy_eV_per_atom": -1.772, "structure_is_from": "the Materials Project"}, {"formula": "MnCl3", "space_group": "P-1", "share_of_atoms": 0.5, "formation_energy_eV_per_atom": -1.253, "structure_is_by_analogy": true}], "energy_above_that_mixture_meV_per_atom": 11}, "structure": {"cell": {"a": 5.914, "b": 10.593, "c": 6.044, "beta": 106.22}, "sites": [["Mn", "2a", 0, 0, 0], ["Al", "2a", 0, 0.6736, 0], ["Cl", "4c", 0.2205, 0.8251, 0.2326], ["Cl", "4c", 0.239, 0.6552, 0.7627], ["Cl", "4c", 0.2531, 0.0117, 0.7756]], "relaxed_in": "r²SCAN+U+rVV10 (U = 1.7 eV on Mn)", "before_relaxation": {"source": "a calculated one from the Open Quantum Materials Database", "space_group": "C2", "cell": {"a": 6.004, "b": 10.531, "c": 6.324, "beta": 107.68}, "sites": [["Mn", "2a", 0, 0, 0], ["Al", "2a", 0, 0.6694, 0], ["Cl", "4c", 0.2145, 0.8284, 0.2251], ["Cl", "4c", 0.2388, 0.6542, 0.7745], ["Cl", "4c", 0.2486, 0.0142, 0.7802]]}}, "notes_on_the_results": {"notes": ["DFT reaches this structure both by itself and after a learned potential has taken the relaxation's first steps. No distortion of lower symmetry was looked for, except any that an order of spins or orbitals brings, so the crystal may be unstable against one.", "The strongest bonds, judged by their lengths, form layers, and the shortest contact between those is Cl–Cl at 3.60 Å.", "Occupations of the d shells' natural orbitals, out of 1 for each spin, with U = 1.7 eV on Mn: Mn, majority 1.00 × 3, 0.99, 0.62 and minority 0.23, 0.16, 0.06, 0.05, 0.04.", "The electrons with a U may settle in several states, and this is the lowest that a search found in this cell.", "The band gap is indirect, from the zone-boundary point k = (0, 1, 0) to a point near k = (0.33, 0, −0.25). Both edges of the gap belong to the majority spin. The least direct gap within one spin lies at the zone-boundary point k = (0, 1, 0). Here k is in the reciprocal axes of the conventional cell."]}, "run_times": {"relaxation_and_ground_state": ["The learned potential PET-OMat, first guess at the structure, which DFT may not use (8 atoms): 12 s on 4 vCPUs (AMD EPYC).", "r²SCAN+U+rVV10 single point, 10 runs (8 atoms, spin-polarised): from 10 s (5×5×5 k-mesh, light settings) to 23 s (60 k-points) on 4 vCPUs, summing to 2.6 min.", "r²SCAN+U+rVV10 single point, 9 runs (spin-polarised): from 5 s (8 atoms, 144 k-points, light settings) to 27 s (16 atoms, 60 k-points, light settings) on 16 vCPUs, summing to 1.9 min.", "r²SCAN+U+rVV10 search for the lowest filling of the orbitals, 3 runs (8 atoms, spin-polarised, light settings): from 19 s to 28 s (both of those: 18 k-points) on 4 vCPUs (Intel Xeon), summing to 69 s.", "r²SCAN+U+rVV10 relaxation, 5 runs (spin-polarised): from 6 s (8 atoms, 5×5×5 k-mesh, 2 steps) to 29 s (8 atoms, 100 k-points, 10 steps) on 16 vCPUs, summing to 95 s.", "r²SCAN+U+rVV10 single point with band energies, 3 runs (8 atoms, 240 k-points, spin-polarised): from 11 s (bands at 17 k-points) to 46 s (bands at 210 k-points) on 16 vCPUs, summing to 70 s.", "Together these used 91 vCPU-minutes."]}}